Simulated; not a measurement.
{"formula": "Ca3Ge2N2", "space_group": "P2_1/m", "property": "relaxed structure and formation energy", "method": {"name": "r²SCAN", "program": "dft", "known_error": "On compounds other than oxides and halides in our tests, it missed measured formation enthalpies by 0.06 eV per atom and volumes by 1.6% on average. Its competing phases and elements may have used any of our builds. Put on one zero, their energies agreed within 0.13 meV per atom in nine of ten, but about one magnetic run in fifty ended in another state."}, "notes": ["A learned potential took the relaxation's first steps, and DFT finished it. No distortion of lower symmetry was looked for, except any that an order of spins or orbitals brings, so the crystal may be unstable against one.", "The hull is built from a list of measured and predicted phases of these elements, in the same method. Most of those were relaxed by a learned potential and then loosely by DFT, which in a few left the potential's cell as it was.", "The states at the Fermi level are averaged over about 0.1 eV.", "A label such as Ca1 counts that element's sites, in the structure's order.", "The formation energy is relative to fcc Ca, diamond Ge and N₂ molecules.", "Our list of phases has no other structure of this formula, so none was compared."], "values": {"formation_energy_eV_per_atom": -0.887, "energy_above_hull_meV_per_atom": 22, "cohesive_energy_eV_per_atom": 4.26, "band_gap_eV": 0.0, "states_at_fermi_level_per_eV_per_atom": 0.13, "unenhanced_sommerfeld_coefficient_mJ_per_K2_per_mol_of_atoms": 0.3, "density_g_per_cm3": 3.67, "volume_Å3_per_atom": 18.99, "magnetic_order": "none", "dimensions_of_bonding": 3, "is_polar": false, "nearest_neighbours_Å": {"Ge–N": 1.88, "Ca–N": 2.33, "Ge–Ge": 2.39}, "neighbours": {"Ca1": "5 N (1 at 2.37, 2 at 2.60 and 2 at 2.63 Å) and 3 Ge (2 at 2.98 and 1 at 3.39 Å)", "Ca2": "2 N at 2.45 Å (97° apart) and 5 Ge (1 at 3.04, 2 at 3.14 and 2 at 3.16 Å)", "Ca3": "3 N (1 at 2.33 and 2 at 2.47 Å) and 4 Ge at 3.13 Å", "Ge1": "2 N at 1.88 and 1.89 Å (101° apart) and 7 Ca at 2.98 to 3.14 Å", "Ge2": "2 Ge at 2.39 Å (100° apart) and 5 Ca (2 at 3.13, 2 at 3.16 and 1 at 3.39 Å) [2 more Ca at 3.50 to 3.53 Å]", "N1 and N2": "1 Ge at 1.88 to 1.89 Å and 5 Ca at 2.33 to 2.63 Å [NGeCa₅ octahedron, uneven bonds, angles 81 to 100°]"}, "shortest_distances_of_other_pairs_Å": {"Ca–Ca": 3.34}, "lowest_mixture_of_other_formulas": [{"formula": "Ca2GeN2", "space_group": "P4_2/mbc", "share_of_atoms": 0.714, "formation_energy_eV_per_atom": -0.97, "structure_is_from": "the Materials Project"}, {"formula": "CaGe", "space_group": "Cmcm", "share_of_atoms": 0.286, "formation_energy_eV_per_atom": -0.757, "structure_is_from": "the Materials Project"}], "energy_above_that_mixture_meV_per_atom": 22}, "structure": {"cell": {"a": 8.511, "b": 3.676, "c": 9.132, "beta": 111.51}, "sites": [["Ca", "2e", 0.0119, 0.25, 0.1663], ["Ca", "2e", 0.6269, 0.25, 0.8502], ["Ca", "2e", 0.8243, 0.25, 0.4468], ["Ge", "2e", 0.27, 0.25, 0.85], ["Ge", "2e", 0.4083, 0.25, 0.4422], ["N", "2e", 0.0688, 0.25, 0.6725], ["N", "2e", 0.1867, 0.25, 0.0149]], "relaxed_in": "r²SCAN", "before_relaxation": {"source": "a guess, made by putting other elements into another crystal's structure, and relaxing or resizing it with learned potentials", "space_group": "P2_1/m", "cell": {"a": 8.53, "b": 3.688, "c": 9.112, "beta": 112.17}, "sites": [["Ca", "2e", 0.0126, 0.25, 0.1669], ["Ca", "2e", 0.6238, 0.25, 0.8488], ["Ca", "2e", 0.8244, 0.25, 0.4435], ["Ge", "2e", 0.2708, 0.25, 0.8529], ["Ge", "2e", 0.4048, 0.25, 0.448], ["N", "2e", 0.0665, 0.25, 0.6742], ["N", "2e", 0.1898, 0.25, 0.0197]]}}, "notes_on_the_results": {"notes": ["Through its 5 N, Ca1 shares edges with 6 Ca, and corners with 8 Ca (Ca–N–Ca 98 to 172°). Through its 2 N, Ca2 shares an edge with 1 Ca, and corners with 6 Ca (Ca–N–Ca 97 to 172°). Through its 3 N, Ca3 shares edges with 3 Ca, and corners with 6 Ca (Ca–N–Ca 96 to 172°). That count leaves out Ge.", "The relaxed crystal is itself among the listed phases, one built by analogy with a form of Sr₃Ge₂N₂.", "No moments survive from a start with parallel spins.", "Its electrons could fill whole bands, but these overlap the next by at least 1.86 eV."]}, "run_times": {"relaxation_and_ground_state": ["The learned potential PET-MAD, first guess at the structure, which DFT may not use (14 atoms): 12 s on 4 vCPUs (Intel Xeon).", "r²SCAN single point, 2 runs (14 atoms): 16 s (120 k-points, light settings) and 23 s (36 k-points, spin-polarised) on 4 vCPUs (AMD EPYC).", "r²SCAN single point, 2 runs (14 atoms): 11 s (120 k-points, spin-polarised, light settings) and 15 s (350 k-points) on 16 vCPUs (AMD EPYC).", "r²SCAN relaxation (14 atoms, 144 k-points, 5 steps): 16 s on 16 vCPUs (AMD EPYC).", "r²SCAN single point with band energies (14 atoms, 168 k-points, bands at 251 k-points): 17 s on 16 vCPUs (AMD EPYC).", "Together these used 19 vCPU-minutes."]}}